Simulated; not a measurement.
{"formula": "Mg2SnSe4", "space_group": "Pnma", "property": "surface energy and band edges", "of": {"face": "(1 0 0)", "termination": "Mg, with 2 Se at 0.84 Å beneath it as cut"}, "method": {"name": "r²SCAN+rVV10 on a slab, with HSE06 for the band edges that are marked so", "program": "dft", "known_error": "In our tests on ten faces, ionisation energies were on average 0.4 eV off in HSE06 and 0.8 in r²SCAN, and up to 1.1 and 1.7 too low (MgO), and seven faces' affinities 0.3 and 0.4 eV off on average, and up to 0.9 and 1.2; the surface energy is untested."}, "notes": ["The band edges are the crystal's own, and leave out the face's states in the gap.", "The cut breaks 11.7 Mg–Se (2.72 to 2.84 Å) bonds per nm², for the two new faces together.", "The slab is bare and stoichiometric. A learned potential (PET-OMat) chose its cut and starting positions, from which r²SCAN+rVV10 relaxed it, with its middle held. A reconstruction may have been missed.", "The remaining notes are on the crystal's structure and ground state.", "The gap in r²SCAN+rVV10 is typically 20 to 30% too narrow, by our tests.", "With spin–orbit coupling a gap in r²SCAN+rVV10 is usually too narrow, so it needn't be nearer the real one than the gap without."], "caution": "Some of these results are doubtful; see the notes after them.", "structure": {"cell": {"a": 13.61, "b": 7.88, "c": 6.517}, "sites": [["Mg", "4a", 0, 0, 0], ["Mg", "4c", 0.2314, 0.25, 0.5006], ["Sn", "4c", 0.4116, 0.25, 0.92], ["Se", "4c", 0.0782, 0.25, 0.7562], ["Se", "4c", 0.4076, 0.25, 0.3032], ["Se", "8d", 0.1694, 0.5018, 0.239]], "relaxed_in": "r²SCAN+rVV10", "starting_structure": "a calculated one from the Materials Project", "slab": {"atoms": 56, "thickness_A": 27.2, "surface_cell": {"a": 6.52, "b": 7.88, "gamma": 90.0}}}, "values": {"surface_energy_J_per_m2": 0.45, "ionisation_energy_eV": 6.75, "electron_affinity_eV": 4.89, "ionisation_energy_hse06_eV": 7.01, "electron_affinity_hse06_eV": 4.65, "gap_at_face_eV": 1.57, "filled_surface_states_above_valence_top_eV": 0.29, "tensile_surface_stress_averaged_over_directions_N_per_m": -0.9, "outer_atoms_move_out_from_slab_middle_A": {"Mg": -1.57}}, "ground_state": {"method": "r²SCAN+rVV10", "program": "dft", "energy_above_hull_meV_per_atom": 11, "magnetic_order": "none"}, "notes_on_the_results": {"notes": ["Relaxing moves Mg atoms by up to 1.8 Å, so the values are of a face that has rearranged, and may no longer end as it was cut.", "The values leave out spin–orbit coupling, which takes the crystal's gap from 1.86 to 1.74 eV, and can move both band edges.", "The remaining notes are on the crystal's structure and ground state.", "The ground state's band edges weren't searched for again with spin–orbit coupling, so its gap with that may be too wide."]}, "run_times": {"this_property": ["The learned potential PET-OMat, first guess at the structure, which DFT may not use (28 atoms): 9 s on 4 vCPUs (AMD EPYC).", "The learned potential PET-OMat, screening and relaxations of candidate slabs, 3 runs (at most 128 atoms): from 1.8 min (1 face) to 8.8 min (13 faces) on 16 vCPUs (AMD EPYC), summing to 13 min.", "r²SCAN+rVV10 relaxation in a fixed cell (28 atoms, 9 k-points, cell with vacuum, 6 steps): 24 s on 16 vCPUs (AMD EPYC).", "r²SCAN+rVV10 single point (28 atoms, 12 k-points, cell with vacuum): 16 s on 16 vCPUs (AMD EPYC).", "r²SCAN+rVV10 single point, 2 runs (28 atoms): 22 s (24 k-points) and 48 s (32 k-points) on 4 vCPUs (Intel Xeon 6975P-C).", "r²SCAN+rVV10 relaxation in a fixed cell, 6 runs (cell with vacuum): from 53 s (56 atoms, 9 k-points, 6 steps) to 4.8 min (168 atoms, 4 k-points, 7 steps) on 16 vCPUs (AMD EPYC), summing to 12 min.", "r²SCAN+rVV10 single point, 9 runs: from 14 s (56 atoms, 2 k-points, cell with vacuum) to 2.8 min (168 atoms, 4 k-points, cell with vacuum) on 16 vCPUs (AMD EPYC), summing to 8.9 min.", "r²SCAN+rVV10 single point (28 atoms, 4 k-points, cell with vacuum): 29 s on 4 vCPUs (AMD EPYC).", "r²SCAN+rVV10 single point with band energies, 3 runs (cell with vacuum): from 1.8 min (56 atoms, 12 k-points, bands at 16 k-points) to 11 min (168 atoms, 4 k-points, bands at 14 k-points) on 16 vCPUs (AMD EPYC), summing to 16 min.", "r²SCAN+rVV10 single point with band energies (28 atoms, 18 k-points, bands at 1 k-point): 29 s on 4 vCPUs (AMD EPYC).", "HSE06 single point with band energies (28 atoms, 18 k-points, bands at 1 k-point): 39 s on 32 vCPUs (AMD EPYC).", "HSE06 single point, 3 runs (cell with vacuum): from 40 s (28 atoms, 4 k-points) to 4.1 min (112 atoms, 1 k-point) on 16 vCPUs (AMD EPYC), summing to 6.2 min.", "Together these used 16 vCPU-hours.", "These runs were for 4 cuts of its faces together."]}}